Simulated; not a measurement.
{"step": "Co(CH2CHCH2)(CO)3* + H* → Co(CO)3* + CH3CHCH2*", "face": "CoAl(110)", "about": "Part of a network of reactions for the thermal atomic layer deposition of CoAl on itself. The slab was cut from the crystal at rev-vdW-DF2's lattice (a = 2.839 Å), and is 6.2 Å thick, with its lowest 50% of atoms held and Al and Co outermost. It's the face that NiAl and RhAl have lowest in rev-vdW-DF2, and its surface energy is 5% above that of CoAl's own lowest, (210), at the middle of the film's range of chemical potentials. In rev-vdW-DF2's tests of this slab with Cl, CO and an adatom, a finer k-mesh than the energies' moved an energy of adsorption by up to 0.02 eV (0.8%), a wider cell (where the site was the same) by 0.006 eV (0.3%), and more held layers by 0.04 eV (1.9%), where the percentages are of those energies' mean size. The clean slab has no moment in rev-vdW-DF2, but r²SCAN+rVV10 has a magnetic state that is 41 meV an atom lower, which isn't used.", "method": "Plane-wave PAW DFT in our DFT code. rev-vdW-DF2 made the structures and vibrations, from starts that learned potentials proposed, and r²SCAN+rVV10, optB88-vdW and RPBE are single points on those structures. optB88-vdW is close kin to rev-vdW-DF2, so their agreement shows little, and RPBE has no dispersion, so it binds large fragments too weakly. A star marks what is adsorbed. Each fragment is alone in its cell on a clean face, where a film that grows is crowded and rough. Energies are electronic, with no zero-point energy unless they say so. The slab is Al56Co56, with its lowest 56 atoms held, in a cell of 1.60 nm² by 27.5 Å, with a dipole correction. Its k-mesh is 2×2 shifted for structures and 2×2 shifted for energies, which are extrapolated from a Gaussian smearing of 0.2 eV. Each energy had a search for lower electronic states. rev-vdW-DF2's also tested for a magnet, and the other methods have spin only where it found one. Reactants and products are each at their lowest found, and apart, from runs that aren't among those timed here. For a metal complex that any cycle doses, a whole silane, H2, O2, O3 and N2O, that is only among the forms in which it lands from the gas.", "search": "The learned potential PET-MAD began 64 scans, and refined the lowest. Another learned potential climbed from 32 copies of the lowest tops.", "known_errors": ["Against 9 binding energies of H, O and small molecules on Ru, Rh and Ir, derived from measurements, the mean absolute error was 0.33 eV (29% of the mean size) in rev-vdW-DF2, 0.49 (43%) in r²SCAN+rVV10, 0.33 (29%) in optB88-vdW and 0.29 (25%) in RPBE. In rev-vdW-DF2, all of them were too strong. RPBE's error is mostly that of NH₃ and two alkanes, which it binds too weakly or not at all. In rev-vdW-DF2, 7 differences between them of over 0.2 eV (0.61 on average) were 25% off, and 100% had the right sign. So rev-vdW-DF2 missed our pass mark (0.2 eV and 25%, with differences under 50% off and 85% right in sign). Trends between faces are barely tested. No measured case had a halogen, a precursor or a large ligand, or was on Mo or a compound.", "In all 26 whole reactions that were checked against tabulated enthalpies (of metal halides, carbonyls and RuO₄), all four methods put the way from the gaseous precursor to the film too far uphill, by a mean 1.6 to 1.9 eV a molecule (47% to 57% of the mean size). Their spread doesn't show this error, and how it's shared among the steps is unknown.", "A random 162 steps were searched again on PET-MAD alone, about three times as hard and from another seed. In rev-vdW-DF2 its top was over 0.1 eV lower (about 14% of a typical barrier) in 24, and that much higher in 11. Only 10 of the lower ones were converged saddles that lead to the products, and those were at most 0.5 eV lower.", "As a test of the program alone, VASP made r²SCAN+rVV10 single points on the same structures for 1099 steps of smaller fragments without spin. Its barriers differed from our DFT code's by a mean 0.004 eV (0.6% of their mean size), and by at most 0.03."], "outcome": "Its barrier is unknown, which doesn't show that the step is slow. DFT converged no saddle on the lowest proposed path, and gave no sound estimate of its top.", "reaction_energy_eV": {"rev-vdW-DF2": -2.85, "r²SCAN+rVV10": -3.01, "optB88-vdW": -2.79, "RPBE": -2.39, "range": "0.62 eV, 22% of their mean size (0.22 eV without RPBE)", "signs": "agree"}, "notes": ["Co(CH2CHCH2)(CO)3* is taken as it lands from the gas, with no full bond from its Co to the slab. A form with one may be much lower, and may be the one in which it lands on another face.", "Whatever has over nine atoms other than H is in a wider cell than the rest. Each energy is taken against its own cell's clean slab."], "run_times": ["a search for a fragment's poses with the learned potential PET-MAD (127 atoms): 1,530 s on 16 vCPUs (AMD EPYC).", "a search for a step's saddles with the learned potential PET-MAD (128 atoms): 7,120 s on 16 vCPUs (AMD EPYC).", "rev-vdW-DF2 search for a saddle and its ends in our DFT code, with the learned potential PET-MAD choosing the steps (128 atoms): 8,607 s on 16 vCPUs (AMD EPYC).", "rev-vdW-DF2 relaxation of a slab in our DFT code (112 atoms): 90 s on 16 vCPUs (AMD EPYC).", "rev-vdW-DF2 single point on a slab in our DFT code, with a search for lower electronic states, 2 runs (112 atoms): 39 to 1,144 s each on 16 vCPUs (AMD EPYC).", "r²SCAN+rVV10 single point on a slab in our DFT code, with a search for lower electronic states (112 atoms): 229 s on 16 vCPUs (AMD EPYC).", "optB88-vdW single point on a slab in our DFT code, with a search for lower electronic states (112 atoms): 59 s on 16 vCPUs (AMD EPYC).", "RPBE single point on a slab in our DFT code, with a search for lower electronic states (112 atoms): 37 s on 16 vCPUs (AMD EPYC).", "searches for saddles and their ends with a learned potential, and not DFT (128 atoms): 41 s on one shared H100.", "rev-vdW-DF2 relaxation of a held top in our DFT code, with the learned potential PET-MAD choosing the steps (128 atoms): 261 s on 16 vCPUs (Intel Xeon)."]}